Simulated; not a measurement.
{"formula": "Ge11Si18As3", "space_group": "P1", "property": "electric field gradients and quadrupole couplings", "method": {"name": "r²SCAN", "program": "dft", "known_error": "In our tests on 74 crystals, 83 quadrupole couplings of various elements lay typically 10% from the measured ones, and within 25% four times in five, though small ones can be far off."}, "notes": ["The gradients are for atoms at rest. Vzz is the tensor's principal value of largest size. A coupling is the size of eQVzz/h, for the isotope's tabulated quadrupole moment Q (Stone, IAEA, INDC(NDS)-0833, 2021). A site's number counts its element's sites in the structure's order."], "caution": "Some of these results are doubtful; see the notes after them.", "values": {"sites": {"Ge1": {"Vzz_1e21_V_per_m2": -4.07, "asymmetry": 0.84, "isotope": "73Ge", "quadrupole_coupling_size_MHz": 19.3, "highest_NQR_line_MHz": 3.02}, "Ge2": {"Vzz_1e21_V_per_m2": -2.6, "asymmetry": 0.55, "isotope": "73Ge", "quadrupole_coupling_size_MHz": 12.3, "highest_NQR_line_MHz": 2.0}, "Ge3": {"Vzz_1e21_V_per_m2": -1.24, "asymmetry": 0.45, "isotope": "73Ge", "quadrupole_coupling_size_MHz": 5.87, "highest_NQR_line_MHz": 0.962}, "Ge4": {"Vzz_1e21_V_per_m2": -2.63, "asymmetry": 0.94, "isotope": "73Ge", "quadrupole_coupling_size_MHz": 12.4, "highest_NQR_line_MHz": 1.92}, "Ge5": {"Vzz_1e21_V_per_m2": 9.23, "asymmetry": 0.79, "isotope": "73Ge", "quadrupole_coupling_size_MHz": 43.8, "highest_NQR_line_MHz": 6.91}, "Ge6": {"Vzz_1e21_V_per_m2": 1.46, "asymmetry": 0.62, "isotope": "73Ge", "quadrupole_coupling_size_MHz": 6.9, "highest_NQR_line_MHz": 1.11}, "Ge7": {"Vzz_1e21_V_per_m2": 2.84, "asymmetry": 0.55, "isotope": "73Ge", "quadrupole_coupling_size_MHz": 13.5, "highest_NQR_line_MHz": 2.19}, "Ge8": {"Vzz_1e21_V_per_m2": -0.85, "asymmetry": 0.85, "isotope": "73Ge", "quadrupole_coupling_size_MHz": 4.05, "highest_NQR_line_MHz": 0.634}, "Ge9": {"Vzz_1e21_V_per_m2": -2.93, "asymmetry": 0.8, "isotope": "73Ge", "quadrupole_coupling_size_MHz": 13.9, "highest_NQR_line_MHz": 2.19}, "Ge10": {"Vzz_1e21_V_per_m2": 11.0, "asymmetry": 0.44, "isotope": "73Ge", "quadrupole_coupling_size_MHz": 52.0, "highest_NQR_line_MHz": 8.54}, "Ge11": {"Vzz_1e21_V_per_m2": 6.44, "asymmetry": 0.51, "isotope": "73Ge", "quadrupole_coupling_size_MHz": 30.5, "highest_NQR_line_MHz": 4.97}, "Si1": {"Vzz_1e21_V_per_m2": 0.97, "asymmetry": 0.46}, "Si2": {"Vzz_1e21_V_per_m2": 1.24, "asymmetry": 0.75}, "Si3": {"Vzz_1e21_V_per_m2": 1.23, "asymmetry": 0.55}, "Si4": {"Vzz_1e21_V_per_m2": 0.7, "asymmetry": 0.39}, "Si5": {"Vzz_1e21_V_per_m2": 4.46, "asymmetry": 0.03}, "Si6": {"Vzz_1e21_V_per_m2": 3.64, "asymmetry": 0.46}, "Si7": {"Vzz_1e21_V_per_m2": 2.4, "asymmetry": 0.37}, "Si8": {"Vzz_1e21_V_per_m2": 2.52, "asymmetry": 0.56}, "Si9": {"Vzz_1e21_V_per_m2": 1.41, "asymmetry": 0.92}, "Si10": {"Vzz_1e21_V_per_m2": 2.29, "asymmetry": 0.36}, "Si11": {"Vzz_1e21_V_per_m2": 1.35, "asymmetry": 0.39}, "Si12": {"Vzz_1e21_V_per_m2": 0.8, "asymmetry": 0.5}, "Si13": {"Vzz_1e21_V_per_m2": 0.88, "asymmetry": 0.4}, "Si14": {"Vzz_1e21_V_per_m2": 0.83, "asymmetry": 0.17}, "Si15": {"Vzz_1e21_V_per_m2": -0.58, "asymmetry": 0.23}, "Si16": {"Vzz_1e21_V_per_m2": 1.3, "asymmetry": 0.15}, "Si17": {"Vzz_1e21_V_per_m2": 1.52, "asymmetry": 0.5}, "Si18": {"Vzz_1e21_V_per_m2": -0.71, "asymmetry": 0.59}, "As1": {"Vzz_1e21_V_per_m2": -12.8, "asymmetry": 0.11, "Vzz_axis": "at 75° to its shortest bond (to Si)", "isotope": "75As", "quadrupole_coupling_size_MHz": 95.9, "highest_NQR_line_MHz": 48.0}, "As2": {"Vzz_1e21_V_per_m2": 2.07, "asymmetry": 0.68, "Vzz_axis": "at 88° to its shortest bond (to Si)", "isotope": "75As", "quadrupole_coupling_size_MHz": 15.5, "highest_NQR_line_MHz": 8.34}, "As3": {"Vzz_1e21_V_per_m2": -10.2, "asymmetry": 0.38, "Vzz_axis": "at 64° to its shortest bond (to Si)", "isotope": "75As", "quadrupole_coupling_size_MHz": 76.6, "highest_NQR_line_MHz": 39.2}}}, "structure": {"cell": {"a": 6.782, "b": 10.354, "c": 10.507, "alpha": 99.62, "beta": 103.78, "gamma": 101.62}, "sites": [["Ge", "1a", 0, 0, 0], ["Ge", "1a", -0.0027, 0.2534, 0.749], ["Ge", "1a", -0.0005, 0.6239, 0.8757], ["Ge", "1a", 0.3708, 0.5566, 0.5585], ["Ge", "1a", 0.3818, 0.0739, 0.054], ["Ge", "1a", 0.3807, 0.3176, 0.8161], ["Ge", "1a", 0.5011, 0.7502, 0.7556], ["Ge", "1a", 0.8527, 0.0557, 0.5627], ["Ge", "1a", 0.8748, 0.1917, 0.9375], ["Ge", "1a", 0.8898, 0.9359, 0.1939], ["Ge", "1a", 0.9008, 0.3194, 0.308], ["Si", "1a", -0.0077, 0.8709, 0.6268], ["Si", "1a", -0.0013, 0.7425, 0.2554], ["Si", "1a", 0.0201, 0.3816, 0.1241], ["Si", "1a", 0.3626, 0.9316, 0.6905], ["Si", "1a", 0.3663, 0.8069, 0.321], ["Si", "1a", 0.3787, 0.6856, 0.9374], ["Si", "1a", 0.3894, 0.4486, 0.1783], ["Si", "1a", 0.4776, 0.9869, 0.5115], ["Si", "1a", 0.4998, 0.1243, 0.8683], ["Si", "1a", 0.4957, 0.3704, 0.6292], ["Si", "1a", 0.5018, 0.6239, 0.3748], ["Si", "1a", 0.5131, 0.5087, 0.0036], ["Si", "1a", 0.8671, 0.436, 0.6803], ["Si", "1a", 0.8731, 0.6863, 0.4384], ["Si", "1a", 0.8766, 0.8118, 0.8106], ["Si", "1a", 0.8821, 0.5627, 0.0646], ["Si", "1a", 0.9824, 0.1221, 0.3848], ["Si", "1a", 0.9942, 0.5018, 0.5018], ["As", "1a", 0.3499, 0.1709, 0.4544], ["As", "1a", 0.4969, 0.8759, 0.1325], ["As", "1a", 0.5182, 0.2666, 0.2459]], "relaxed_in": "r²SCAN", "starting_structure": "a calculated one from the Open Quantum Materials Database"}, "ground_state": {"method": "r²SCAN", "program": "dft", "energy_above_hull_meV_per_atom": 87, "magnetic_order": "none"}, "notes_on_the_results": {"notes": ["By Löwdin's projections, As1's p orbital along the axis of Vzz holds 1.38 electrons, and the two across it 1.08 each on average; As2's p orbital along the axis of Vzz holds 1.12 electrons, and the two across it 1.14 each on average; As3's p orbital along the axis of Vzz holds 1.30 electrons, and the two across it 1.06 each on average. These counts move charge from anions to cations, so they compare only between sites with like neighbours, and to about 0.03 electron. In our tests such counts followed large changes of a gradient, but not always those of about 10%.", "At Ge1, Ge2, Ge3, Ge4, Ge5, Ge6, Ge7, Ge8, Ge9, Ge10, Ge11, Si1, Si2, Si3, Si4, Si5, Si6, Si7, Si8, Si9, Si10, Si11, Si12, Si13, Si14, Si15, Si16, Si17 and Si18, a coarser mesh of k-points may change the gradient by up to a quarter, or by 0.04 × 10²¹ V/m² where it is small.", "Where the asymmetry is near 1, Vzz's sign and axis say little."]}, "run_times": {"this_property": ["r²SCAN single point with electric field gradients, 2 runs (32 atoms): 79 s (90 k-points) and 2.6 min (168 k-points) on 16 vCPUs (Intel Xeon).", "r²SCAN single point (32 atoms, 140 k-points): 4.5 min on 16 vCPUs (Intel Xeon).", "Together these used 2.2 vCPU-hours."]}}